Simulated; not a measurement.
{"series": "Permittivity and gap: perovskite SrTiO₃ with 1 La for Sr and 1 Al for Ti in 4 formula units, in the lowest arrangement found, as a (hkl) film at +2% biaxial strain", "what_changes": "the film's plane", "about": "These values are gathered from the members' own records, and the series may have further members that aren't given here. A pair of members is compared in the methods that have both. The methods disagree on it if two put it in opposite orders, each by more than any stated margin, and it's otherwise too close to tell if one is within that margin. Signs are counted likewise. A percentage is null where the mean size is within the margin. Agreement between methods doesn't show that they're right.", "quantities": [{"quantity": "1000 over the static permittivity normal to the film", "methods_and_checks": ["DFT in VASP at 0 K, in small ordered cells, from structures that the learned potential PET-MAD proposed. Each functional has its own relaxations. A ferroelectric cell's permittivity is that of one frozen domain. So a dopant or strain that makes it more polar can lower it here, and yet raise it at room temperature, by bringing the Curie point nearer. No such permittivity has a check against measurements. Of the checks against measurements that bear on such cells, r²SCAN+rVV10 passed 2 and missed 4, as the members' records say. It missed the check of changes with doping and alloying. A doped cell is one arrangement in one shape of cell, either of which can decide the sign of a change. Undoped SrTiO₃ is slightly ferroelectric here in r²SCAN+rVV10 and PBEsol, but not in the LDA, so a change that undoes this can raise its permittivity. The real crystal isn't polar even when cold, because of its ions' quantum motion, which is left out here."], "members": [{"member": "(001)", "note": "As the cell repeats, its added La and Al atoms form endless rows of sites under 4 Å apart. By formal charges, its ions' shifts give a polarisation in µC/cm² of 8.5 in r²SCAN+rVV10, 11.4 in PBEsol and 4.8 in the LDA. Its own record lists a doubt.", "r²SCAN+rVV10": 19.4, "PBEsol": 18.0, "LDA": 20.1}, {"member": "(110)", "note": "As the cell repeats, its added La and Al atoms form endless rows of sites under 4 Å apart. By formal charges, its ions' shifts give a polarisation in µC/cm² of 5.7 in r²SCAN+rVV10, 8.1 in PBEsol and 3.5 in the LDA. Its own record lists a doubt.", "r²SCAN+rVV10": 10.2, "PBEsol": 11.2, "LDA": 8.6}, {"member": "(111)", "note": "As the cell repeats, its added La and Al atoms form endless rows of sites under 4 Å apart. By formal charges, its ions' shifts give a polarisation in µC/cm² of 6.6 in r²SCAN+rVV10, 8.4 in PBEsol and 3.3 in the LDA. Its own record lists a doubt.", "r²SCAN+rVV10": 10.5, "PBEsol": 10.5, "LDA": 8.2}], "agreement": {"margin": 0.4, "all methods": {"on_each_member's_sign": {"agree": 3, "disagree": 0}, "on_each_pair's_order": {"agree": 2, "disagree": 0, "too_close_to_tell": 1}}, "PBEsol against r²SCAN+rVV10": {"on_each_member's_sign": {"agree": 3, "disagree": 0}, "on_each_pair's_order": {"agree": 2, "disagree": 0, "too_close_to_tell": 1}, "mean_difference": -0.133, "mean_absolute_difference_as_percent_of_the_mean_size": 6.0, "mean_absolute_difference_in_changes_between_members_as_percent_of_their_mean_size": 26.1}, "LDA against r²SCAN+rVV10": {"on_each_member's_sign": {"agree": 3, "disagree": 0}, "on_each_pair's_order": {"agree": 2, "disagree": 0, "too_close_to_tell": 1}, "mean_difference": -1.07, "mean_absolute_difference_as_percent_of_the_mean_size": 11.5, "mean_absolute_difference_in_changes_between_members_as_percent_of_their_mean_size": 32.6}}}, {"quantity": "1000 over the mean static permittivity", "methods_and_checks": ["DFT in VASP at 0 K, in small ordered cells, from structures that the learned potential PET-MAD proposed. Each functional has its own relaxations. A ferroelectric cell's permittivity is that of one frozen domain. So a dopant or strain that makes it more polar can lower it here, and yet raise it at room temperature, by bringing the Curie point nearer. No such permittivity has a check against measurements. Of the checks against measurements that bear on such cells, r²SCAN+rVV10 passed 2 and missed 4, as the members' records say. It missed the check of changes with doping and alloying. A doped cell is one arrangement in one shape of cell, either of which can decide the sign of a change. Undoped SrTiO₃ is slightly ferroelectric here in r²SCAN+rVV10 and PBEsol, but not in the LDA, so a change that undoes this can raise its permittivity. The real crystal isn't polar even when cold, because of its ions' quantum motion, which is left out here."], "members": [{"member": "(001)", "note": "As the cell repeats, its added La and Al atoms form endless rows of sites under 4 Å apart. By formal charges, its ions' shifts give a polarisation in µC/cm² of 8.5 in r²SCAN+rVV10, 11.4 in PBEsol and 4.8 in the LDA. Its own record lists a doubt.", "r²SCAN+rVV10": 7.1, "PBEsol": 10.2, "LDA": 3.3}, {"member": "(110)", "note": "As the cell repeats, its added La and Al atoms form endless rows of sites under 4 Å apart. By formal charges, its ions' shifts give a polarisation in µC/cm² of 5.7 in r²SCAN+rVV10, 8.1 in PBEsol and 3.5 in the LDA. Its own record lists a doubt.", "r²SCAN+rVV10": 7.1, "PBEsol": 8.0, "LDA": 7.1}, {"member": "(111)", "note": "As the cell repeats, its added La and Al atoms form endless rows of sites under 4 Å apart. By formal charges, its ions' shifts give a polarisation in µC/cm² of 6.6 in r²SCAN+rVV10, 8.4 in PBEsol and 3.3 in the LDA. Its own record lists a doubt.", "r²SCAN+rVV10": 8.3, "PBEsol": 9.0, "LDA": 6.2}], "agreement": {"margin": 0.3, "all methods": {"on_each_member's_sign": {"agree": 3, "disagree": 0}, "on_each_pair's_order": {"agree": 0, "disagree": 3}}, "PBEsol against r²SCAN+rVV10": {"on_each_member's_sign": {"agree": 3, "disagree": 0}, "on_each_pair's_order": {"agree": 1, "disagree": 1, "too_close_to_tell": 1}, "mean_difference": 1.57, "mean_absolute_difference_as_percent_of_the_mean_size": 20.9, "mean_absolute_difference_in_changes_between_members_as_percent_of_their_mean_size": 200.0}, "LDA against r²SCAN+rVV10": {"on_each_member's_sign": {"agree": 3, "disagree": 0}, "on_each_pair's_order": {"agree": 1, "disagree": 1, "too_close_to_tell": 1}, "mean_difference": -1.97, "mean_absolute_difference_as_percent_of_the_mean_size": 26.2, "mean_absolute_difference_in_changes_between_members_as_percent_of_their_mean_size": 316.7}}}, {"quantity": "the permittivity between fields of ±1 MV/cm normal to the film", "methods_and_checks": ["DFT in VASP at 0 K, in small ordered cells, from structures that the learned potential PET-MAD proposed. Each functional has its own relaxations. Of the checks against measurements that bear on such cells, r²SCAN+rVV10 passed none and missed 1, as the members' records say. A doped cell is one arrangement in one shape of cell, either of which can decide the sign of a change."], "members": [{"member": "(001)", "note": "As the cell repeats, its added La and Al atoms form endless rows of sites under 4 Å apart. Its own record lists a doubt.", "r²SCAN+rVV10": 51.3, "PBEsol": 55.2, "LDA": 50.3}, {"member": "(110)", "note": "As the cell repeats, its added La and Al atoms form endless rows of sites under 4 Å apart. The field switches it in r²SCAN+rVV10 and PBEsol. Its own record lists a doubt.", "r²SCAN+rVV10": 126.0, "PBEsol": 144.0, "LDA": 112.0}, {"member": "(111)", "note": "As the cell repeats, its added La and Al atoms form endless rows of sites under 4 Å apart. The field switches it in r²SCAN+rVV10 and PBEsol. Its own record lists a doubt.", "r²SCAN+rVV10": 129.0, "PBEsol": 150.0, "LDA": 111.0}], "agreement": {"margin": 3.4, "all methods": {"on_each_member's_sign": {"agree": 3, "disagree": 0}, "on_each_pair's_order": {"agree": 2, "disagree": 0, "too_close_to_tell": 1}}, "PBEsol against r²SCAN+rVV10": {"on_each_member's_sign": {"agree": 3, "disagree": 0}, "on_each_pair's_order": {"agree": 2, "disagree": 0, "too_close_to_tell": 1}, "mean_difference": 14.3, "mean_absolute_difference_as_percent_of_the_mean_size": 14.0, "mean_absolute_difference_in_changes_between_members_as_percent_of_their_mean_size": 22.0}, "LDA against r²SCAN+rVV10": {"on_each_member's_sign": {"agree": 3, "disagree": 0}, "on_each_pair's_order": {"agree": 2, "disagree": 0, "too_close_to_tell": 1}, "mean_difference": -11.0, "mean_absolute_difference_as_percent_of_the_mean_size": 10.8, "mean_absolute_difference_in_changes_between_members_as_percent_of_their_mean_size": 21.9}}}, {"quantity": "the gap, in eV", "methods_and_checks": ["DFT in VASP at 0 K, in small ordered cells, from structures that the learned potential PET-MAD proposed. Each functional has its own relaxations, but for the hybrids and any G₀W₀, which are on the r²SCAN+rVV10 structures. Of the checks against measurements that bear on such cells, HSE06 passed 1 and missed none, as the members' records say. A doped cell is one arrangement in one shape of cell, either of which can decide the sign of a change."], "members": [{"member": "(001)", "note": "As the cell repeats, its added La and Al atoms form endless rows of sites under 4 Å apart. Its own record lists a doubt.", "r²SCAN+rVV10": 2.39, "PBEsol": 2.15, "LDA": 1.95, "HSE06": 3.52, "dielectric-dependent hybrid": 3.59}, {"member": "(110)", "note": "As the cell repeats, its added La and Al atoms form endless rows of sites under 4 Å apart. Its own record lists a doubt.", "r²SCAN+rVV10": 2.37, "PBEsol": 2.1, "LDA": 1.98, "HSE06": 3.51, "dielectric-dependent hybrid": 3.57}, {"member": "(111)", "note": "As the cell repeats, its added La and Al atoms form endless rows of sites under 4 Å apart. Its own record lists a doubt.", "r²SCAN+rVV10": 2.4, "PBEsol": 2.13, "LDA": 1.96, "HSE06": 3.53, "dielectric-dependent hybrid": 3.59}], "agreement": {"margin": 0.02, "all methods": {"on_each_member's_sign": {"agree": 3, "disagree": 0}, "on_each_pair's_order": {"agree": 0, "disagree": 1, "too_close_to_tell": 2}}, "PBEsol against r²SCAN+rVV10": {"on_each_member's_sign": {"agree": 3, "disagree": 0}, "on_each_pair's_order": {"agree": 1, "disagree": 0, "too_close_to_tell": 2}, "mean_difference": -0.26, "mean_absolute_difference_as_percent_of_the_mean_size": 10.9, "mean_absolute_difference_in_changes_between_members_as_percent_of_their_mean_size": null}, "LDA against r²SCAN+rVV10": {"on_each_member's_sign": {"agree": 3, "disagree": 0}, "on_each_pair's_order": {"agree": 0, "disagree": 0, "too_close_to_tell": 3}, "mean_difference": -0.423, "mean_absolute_difference_as_percent_of_the_mean_size": 17.7, "mean_absolute_difference_in_changes_between_members_as_percent_of_their_mean_size": null}, "HSE06 against r²SCAN+rVV10": {"on_each_member's_sign": {"agree": 3, "disagree": 0}, "on_each_pair's_order": {"agree": 0, "disagree": 0, "too_close_to_tell": 3}, "mean_difference": 1.13, "mean_absolute_difference_as_percent_of_the_mean_size": 47.5, "mean_absolute_difference_in_changes_between_members_as_percent_of_their_mean_size": null}, "dielectric-dependent hybrid against r²SCAN+rVV10": {"on_each_member's_sign": {"agree": 3, "disagree": 0}, "on_each_pair's_order": {"agree": 0, "disagree": 0, "too_close_to_tell": 3}, "mean_difference": 1.2, "mean_absolute_difference_as_percent_of_the_mean_size": 50.1, "mean_absolute_difference_in_changes_between_members_as_percent_of_their_mean_size": null}}}]}